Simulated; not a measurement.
{"formula": "Au2Zn", "space_group": "P6_3/mmc", "property": "plasma frequency and Fermi velocity", "method": {"name": "r²SCAN", "program": "The DFT code and BoltzTraP2 26.3.1", "known_error": "In our tests on 28 metals, its plasma frequencies missed the measured ones by 13% in the median and were mostly too high, most of all in the magnets Fe and FeSn, at 1.7 and 2.6 times the measured."}, "notes": ["BoltzTraP2 interpolated the bands from 189 irreducible k-points. The sums over the Fermi surface are at 300 K, without spin–orbit coupling. The plasma frequency is Drude's, unscreened. All electrons are taken to have one mean free path λ, which isn't calculated. Correlations that make electrons heavier are left out."], "caution": "The crystal's structure or ground state is in some doubt; see the notes after the results.", "values": {"plasma_frequency_eV": 8.43, "rms_fermi_velocity_1e5_m_per_s": 13.0, "resistivity_times_mean_free_path_1e-16_ohm_m2": 9.17, "lowest_plasma_frequency_eV": 7.92, "highest_plasma_frequency_eV": 8.68, "resistivity_times_mean_free_path_along_best_axis_1e-16_ohm_m2": 8.88, "resistivity_times_mean_free_path_along_worst_axis_1e-16_ohm_m2": 9.81}, "structure": {"cell": {"a": 4.484, "c": 5.647}, "sites": [["Au", "2a", 0, 0, 0], ["Au", "2c", "1/3", "2/3", 0.25], ["Zn", "2d", "1/3", "2/3", 0.75]], "relaxed_in": "r²SCAN", "starting_structure": "a calculated one from the Open Quantum Materials Database"}, "ground_state": {"method": "r²SCAN", "program": "dft", "energy_above_hull_meV_per_atom": 14, "magnetic_order": "none"}, "notes_on_the_results": {"notes": ["The plasma frequency is 8.68 eV in the ab plane and 7.92 along c, with a root mean square of 8.43. On their own k-mesh, these sums have 0.27 states per eV and atom at the Fermi level.", "The resistivity times λ is 8.88 × 10⁻¹⁶ Ω m² in the ab plane and 9.81 along c, with a harmonic mean of 9.17.", "The remaining notes are on the crystal's structure and ground state.", "Another structure of this formula, one built by analogy with a form of MgAu₂, in space group Immm, lies 9 meV per atom below the crystal."]}, "run_times": {"this_property": ["r²SCAN single point with band energies, 3 runs (6 atoms, 567 k-points): from 10 s (bands at 80 k-points) to 35 s (bands at 320 k-points) on 4 vCPUs (Intel Xeon), summing to 55 s.", "BoltzTraP2, band interpolation and Boltzmann transport, 2 runs (6 atoms, 4 bands): 8 s (80 irreducible k-points) and 9 s (189 irreducible k-points) on 4 vCPUs (AMD EPYC).", "Together these used 4.8 vCPU-minutes."]}}